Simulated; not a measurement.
{"formula": "Na2Ba6Si4O15", "space_group": "P2_1/c", "property": "refractive index and optical absorption", "method": {"name": "r²SCAN by independent particles, moved to HSE06's gap, without excitons, local fields, phonons or spin–orbit coupling", "program": "dft", "known_error": "In our tests on 54 crystals with direct gaps over 1.2 eV, it missed the refractive index measured below the gap by 3% on average, while Abbe numbers were about a quarter too high, and absorption near the edge was often only half the measured."}, "notes": ["The remaining notes are on the crystal's structure and ground state.", "The gap in r²SCAN is typically 20 to 30% too narrow, by our tests."], "values": {"refractive_index_at_long_wavelengths": 1.74, "electronic_permittivity": 3.04, "refractive_index_at_589_nm": 1.76, "refractive_index_at_589_nm_by_polarisation": {"along c": 1.75, "perpendicular to the bc plane": 1.77, "along b": 1.77}, "birefringence_at_long_wavelengths": 0.012, "birefringence_at_589_nm": 0.013, "abbe_number": 55, "onset_of_direct_absorption_at_1_per_μm_eV": 6.45, "onset_above_band_gap_eV": 0.53, "onset_of_direct_absorption_at_10_per_μm_eV": 7.18, "direct_absorption_at_589_nm_per_μm": 0, "efficiency_of_an_ideal_solar_cell_0.5_μm_thick_by_direct_absorption_percent": 0.0}, "structure": {"cell": {"a": 9.537, "b": 7.864, "c": 11.515, "beta": 107.63}, "sites": [["Na", "4e", 0.3216, 0.2484, 0.3308], ["Ba", "4e", 0.0027, 0.505, 0.7748], ["Ba", "4e", 0.3326, 0.5213, 0.5836], ["Ba", "4e", 0.341, 0.0051, 0.5857], ["Si", "4e", 0.0363, 0.2098, 0.0096], ["Si", "4e", 0.3786, 0.7441, 0.3446], ["O", "2a", 0, 0, 0], ["O", "4e", 0.1182, 0.6914, 0.0264], ["O", "4e", 0.133, 0.2458, 0.9187], ["O", "4e", 0.1369, 0.2427, 0.1483], ["O", "4e", 0.2825, 0.5695, 0.3245], ["O", "4e", 0.2898, 0.5756, 0.8177], ["O", "4e", 0.487, 0.747, 0.487], ["O", "4e", 0.4869, 0.7369, 0.2564]], "relaxed_in": "r²SCAN", "starting_structure": "a calculated one from the Materials Project"}, "ground_state": {"method": "r²SCAN", "program": "dft", "energy_above_hull_meV_per_atom": 0, "magnetic_order": "none"}, "notes_on_the_results": {"notes": ["Every transition is moved up by 0.98 eV, which makes the least direct gap 6.02 eV, as in HSE06. The band gap in HSE06 is 5.92 eV, and without phonons nothing is absorbed between the two.", "The transition across r²SCAN's least direct gap, at Γ, is forbidden or nearly so: its Kane energy 2|p|²/m is under 0.01 eV. The first transition at that point whose mean Kane energy is 1 eV or more lies 1.01 eV higher.", "Direct absorption that is under 1 per μm, but can still matter in a thick piece, begins at the least direct gap of 6.02 eV.", "Some polarisation reaches 1 per μm at 6.41 eV, and at 6.74 eV all of them do, a spread of 0.33 eV. The first polarisation lies along c and the last along b, 90° apart.", "Up to 13 eV, the mean ε₂, smoothed by 0.1 eV, has a peak of 4.0 at 8.9 eV.", "The onsets share the error of HSE06's gap. In our tests on crystals other than halides to which it gave 4 to 6 eV, HSE06 missed 14 measured band gaps by 0.4 eV on average, nearly always too narrow, and 28 edges of absorption by as much, either way."]}, "run_times": {"this_property": ["HSE06 single point with band energies (54 atoms, 8 k-points, bands at 4 k-points): 42 s on 32 vCPUs (AMD EPYC).", "r²SCAN single point with independent-particle optics (54 atoms, 24 k-points, 12-point k-mesh for the optics, 414 bands, k·p interpolation between the k-points): 77 s on 16 vCPUs (AMD EPYC).", "r²SCAN single point with independent-particle optics (54 atoms, 24 k-points, 1 k-point for the optics, 165 empty bands): 43 s on 16 vCPUs (AMD EPYC).", "Together these used 54 vCPU-minutes."]}}